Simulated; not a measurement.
{"formula": "Ag6Au5Ga", "space_group": "Immm", "property": "optical response and colour of a metal", "method": {"name": "r²SCAN", "program": "dft", "known_error": "In our tests on 21 metals, its reflectance near 633 nm missed the measured one by 4 percentage points in the median, but by 19 to 28 in copper, TiN and AuAl₂, and in an earlier test by 38 in VN."}, "notes": ["The spectrum is that of independent particles, without local fields or spin–orbit coupling. The free electrons' damping isn't calculated, but taken as 0.1 eV. The transitions between bands are smeared by 0.1 eV, and their lifetimes, which would smooth peaks and dips, are left out.", "A reflectance is a flat surface's at normal incidence, and the colour is that of its mirror reflection in daylight. They and ε are means over polarisations. The film is free-standing and has that mean ε, and the sunlight is AM1.5G. The sphere is far smaller than the wavelength, and a value for a range is a mean over photon energy.", "r²SCAN puts the filled d bands of Ag and Au too high, so any transitions from them begin too low, in a true metal by some tenths of an eV.", "The lowest plasmon is taken as the first energy at which ε₁ rises through zero with an ε₂ under 2, or under 5 if that zero is sharp."], "values": {"unscreened_plasma_energy_of_free_electrons_eV": 7.62, "least_unscreened_plasma_energy_over_polarisations_eV": 6.94, "polarisation_of_plasmon_and_onset": "along a", "lowest_plasmon_eV": null, "interband_onset_eV": null, "reflectance_percent": {"450 nm": 65, "550 nm": 81, "633 nm": 85, "650 nm": 86}, "permittivity_at_633_nm": {"ε1": -17, "ε2": 6.8}, "interband_ε2": {"0.5 eV": 88, "0.75 eV": 30, "1 eV": 18, "1.25 eV": 12, "1.5 eV": 9.2, "2 eV": 6.0, "3 eV": 4.6, "5 eV": 4.3}, "plasmonic_quality_−ε1/ε2_at_633_nm": 2.5, "colour_CIELAB": {"L*": 92, "a*": -2, "b*": 12, "C*": 12}, "sunlight_absorbed_by_an_opaque_piece_percent": 17, "daylight_through_a_10_nm_film_percent": 42, "width_of_hyperbolic_range_eV": 0.0, "absorption_of_a_small_sphere_in_water_um2_per_um3": {"400 to 700 nm": 31, "700 to 1350 nm": 1.5}, "mean_interband_ε2_from_800_to_2500_nm": 24}, "structure": {"cell": {"a": 4.012, "b": 8.493, "c": 12.157}, "sites": [["Ag", "4g", 0, 0.2453, 0], ["Ag", "8l", 0, 0.2514, 0.333], ["Au", "2b", 0, 0.5, 0.5], ["Au", "4i", 0, 0, 0.1703], ["Au", "4j", 0.5, 0, 0.3433], ["Ga", "2c", 0.5, 0.5, 0]], "relaxed_in": "r²SCAN", "starting_structure": "a calculated one from the Alexandria database"}, "ground_state": {"method": "r²SCAN", "program": "dft", "energy_above_hull_meV_per_atom": 25, "magnetic_order": "none"}, "notes_on_the_results": {"notes": ["The free electrons' plasma energy is 7.62 eV (8.0 along a, 6.9 along b and 7.9 along c). The plasmon is given for light polarised along a, where the crystal conducts best. That polarisation's ε₁ first rises through zero at 6.42 eV, but with an ε₂ of 3.2 that is too damped to count as a plasmon. With such a loss a zero counts only if its width is under a fifth of its energy, and this one's width is more than that energy. That polarisation has no plasmon up to 23 eV.", "Up to 8 eV, the mean ε₂ of the transitions between bands has a local peak of 5.2 at 3.4 eV. For light polarised along a, the ε₂ of the transitions between bands is already over 1 at 0.3 eV, the lowest energy that is looked at, so no onset is given.", "At 633 nm, depending on the polarisation, it reflects 87% along a, 81% along b and 86% along c, a contrast of 6 points.", "The absorption of a small sphere of it in water has no strong, clear peak between 0.5 and 5 eV, but rises to 92 μm² per μm³ by 5 eV. The sphere's plasmon needs ε₁ near −3.5 and a small ε₂.", "From 6.11 eV to 6.41 eV, ε₁ is negative for one polarisation and positive for another, and that is the widest of several such stretches. But to count as hyperbolic it has to be larger in size than ε₂ in both, and no such range is 0.05 eV wide. Within that stretch it comes nearest at 6.25 eV, where ε is −0.13 + 3.3i along a, 0.13 + 3.4i along b and −0.02 + 3.3i along c."]}, "run_times": {"this_property": ["r²SCAN single point with independent-particle optics (12 atoms, 288 k-points, 72-point k-mesh for the optics, 176 bands, k·p interpolation between the k-points): 1.9 min on 4 vCPUs (AMD EPYC)."]}}